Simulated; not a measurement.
{"property": "hyperfine couplings of a paramagnetic defect, as ESR and ENDOR would see them", "host": "bixbyite Y₂O₃", "formula": "Y2O3", "defect": "Ca on a site of Y next to F on a site of O", "symbol": "Ca_Y–F_O", "charge": 1, "spin_S": "1/2", "lies_on": "site 1 of Y's 2 kinds (6 O at a mean 2.28 Å in the crystal)", "method": "Every coupling is calculated by DFT, and not measured, in the plane-wave PAW program VASP 6.6.1 (a patched build), with the tensors as in Szász, Hornos, Marsman and Gali (Phys. Rev. B 88, 075202). Each is under its method's name: the screened hybrid HSE06; DD-PBE0, an unscreened hybrid with a share of 1/ε∞ = 0.267 of exact exchange (with ε∞ from r²SCAN in our DFT code); the meta-GGA r²SCAN; or the GGA PBEsol. With less exact exchange a trapped carrier tends to spread further. The cell has 160 sites, on r²SCAN's lattice from our DFT code, with the Γ point alone, a cutoff of 400 eV and the PAW files Ca_sv_GW, F, O and Y_sv. The starting structure and the spin came from an earlier search over sites, shapes and spins, in r²SCAN and HSE06 in our DFT code. HSE06 relaxed it at that spin, aiming at forces under 0.05 eV/Å. Each method was then made self-consistent at that one structure and spin, from HSE06's orbitals. The contact term includes VASP's perturbative term for the core's polarisation at F and O, which VASP finds with a GGA's potential in every method. It leaves out the frozen core's polarisation at Ca and Y. The calculation is scalar-relativistic, with no spin–orbit coupling, and so has no g shift and no orbital term. It has no vibrations either. Nuclear spins, moments and abundances are from EasySpin's table, after Stone (IAEA INDC(NDS)-0658 and 0650).", "lab_check": "For nuclei other than transition-metal guests' own, the method passed its check against 73 measured couplings of 45 centres: HSE06's median error in a coupling's size was 7%, with 65 within 30%. DD-PBE0's was 7%, r²SCAN's 10% and PBEsol's 19%. HSE06's median error in 16 measured quadrupole couplings' sizes was 8%, and 58 of 71 centres had the point group of their source's model. Signs weren't checked, and many of the measured values were read from abstracts or from others' tables. Another 8 measured centres have no finished calculation.", "known_error": "In tests in HSE06 on a few centres, the largest coupling of the atom with the most spin changed by up to 7% in a cell twice as large (5 centres, in SiC, AlN, Si₃N₄ and HfO₂), by up to 3% with a higher cutoff and finer grids (9 centres), and by under 1% when relaxed further (10). In the first two of those tests, weaker couplings changed by up to 11% and 6%. All of those were at the Γ point. For five more centres in smaller cells of InGaZnO₄, In₂O₃ and ZnO, three of them at a mean-value point, the higher cutoff and finer grids changed none by over 4%. In narrower gaps the spin reaches further, and the errors are larger: for Se⁺ in Si, in PBEsol, 512 sites on a mesh changed the nearest Si's coupling by about 20%, and a weaker one by over a factor of two. Each PAW file was tested on a few small radicals or free ions, against all-electron X2C in PySCF in the same functional, with the coupling's operator by our own code. Each isotope below has VASP's error in a for the worst test with s-like spin, and for the worst with pure p or d spin, whose a comes from polarisation alone, where there was such a test. Those errors are percentages of the all-electron HSE06 value, and a positive one lies on the side away from zero. With p or d spin, much of r²SCAN's and PBEsol's difference from HSE06 in a is this error in the core's treatment, so b and the atoms' spins compare the functionals more fairly. The field gradients weren't tested in that way. Quadrupole couplings of B, Zn, Ga, Ge and In may be somewhat off. Searching 61 defects again, with three times the random moves, found a lower state at 7 of their 183 stable charges (4%).", "definitions": "Couplings are for H = S·A·I, with the state's whole spin S, and include the sign of the isotope's magnetic moment. The isotropic part a is the contact term. The axial part b is half of the dipolar principal value of largest size, so an axial tensor has a + 2b along its axis and a − b across it. At g = 2, 28.0 MHz splits a line by 1 mT. Vzz is the electric field gradient's principal value of largest size, and η is |Vxx − Vyy|/|Vzz|. In the methods other than HSE06, b and Vzz are from the principal values whose axes lie nearest to HSE06's. An atom's spin is the net spin, in electrons, of all the space that is nearer to it than to any other atom, so a vacancy's is shared among its neighbours. The parts by angular momentum are those within its PAW sphere, which misses much of a diffuse orbital and can take in some of a neighbour's. Places are in Å from the defect's middle. They and the axes are in the Cartesian frame of the primitive cell below. A small v is a vacancy.", "structure_in_HSE06": {"in_words": "One Ca lies on a 6-fold site of Y, with 5 O at 2.28 to 2.48 Å and 1 F at 2.43 Å. One F lies on a 4-fold site of O, with 3 Y at 2.34 to 2.47 Å, 1 Ca at 2.43 Å and 4 O at 2.87 to 3.00 Å. Those two atoms are 2.43 Å apart.", "atoms_as_element_x_y_z_spin": ["Ca -0.85 0.72 -0.50 0.00", "F 0.85 -0.72 0.50 0.00", "O -2.24 2.09 -1.67 0.02", "O -2.09 -0.47 1.01 0.00", "O -1.79 -0.86 -1.94 0.00", "Y 2.00 -2.43 -0.60 0.00", "O 0.41 2.15 0.87 0.00", "Y 1.62 0.73 2.20 0.00", "Y -0.77 -2.05 1.81 0.00", "O 0.64 1.72 -2.21 0.80", "O 0.68 -3.55 0.94 0.00", "O 0.35 -0.82 3.33 0.00", "O 3.09 -0.74 -1.57 0.00"]}, "spin_on_all_atoms_by_element": {"HSE06": {"Ca": 0.0, "F": 0.0, "O": 1.03, "Y": -0.02}, "DD-PBE0": {"Ca": 0.0, "F": 0.0, "O": 1.02, "Y": -0.02}, "r²SCAN": {"Ca": 0.0, "F": 0.0, "O": 1.03, "Y": -0.03}, "PBEsol": {"Ca": 0.0, "F": 0.0, "O": 1.02, "Y": -0.02}}, "isotopes": {"¹⁹F": {"I": "1/2", "γ/2π_MHz/T": 40.078, "natural_abundance_percent": 100.0, "tests_on_radicals": {"with s-like spin": {"all_electron_a_in_HSE06_MHz": 999, "VASP's_error_percent": {"HSE06": -1, "r²SCAN": 7, "PBEsol": 0}}, "with pure p spin": {"all_electron_a_in_HSE06_MHz": 153, "VASP's_error_percent": {"HSE06": 32, "r²SCAN": 205, "PBEsol": 59}}, "VASP's_error_in_b_in_HSE06_percent": 1}}, "⁴³Ca": {"I": "7/2", "γ/2π_MHz/T": -2.869, "Q_barn": -0.0408, "natural_abundance_percent": 0.135, "tests_on_radicals": {"with s-like spin": {"all_electron_a_in_HSE06_MHz": -299, "VASP's_error_percent": {"HSE06": 2, "r²SCAN": 3, "PBEsol": 3}}, "VASP's_error_in_b_in_HSE06_percent": -3}}, "¹⁷O": {"I": "5/2", "γ/2π_MHz/T": -5.774, "Q_barn": -0.0256, "natural_abundance_percent": 0.038, "tests_on_radicals": {"with s-like spin": {"all_electron_a_in_HSE06_MHz": -275, "VASP's_error_percent": {"HSE06": 3, "r²SCAN": 15, "PBEsol": 6}}, "with pure p spin": {"all_electron_a_in_HSE06_MHz": -58.8, "VASP's_error_percent": {"HSE06": 5, "r²SCAN": 69, "PBEsol": 19}}, "VASP's_error_in_b_in_HSE06_percent": 2}}, "⁸⁹Y": {"I": "1/2", "γ/2π_MHz/T": -2.095, "natural_abundance_percent": 100.0, "tests_on_radicals": {"with pure d spin": "none", "with s-like spin": {"all_electron_a_in_HSE06_MHz": -782, "VASP's_error_percent": {"HSE06": 3, "r²SCAN": 4, "PBEsol": 3}}, "VASP's_error_in_b_in_HSE06_percent": 8}}}, "about_the_shells": "No symmetry was imposed on the runs. The approximate point group has those of the crystal's operations that keep the nearby atoms within 0.07 Å (0.2 Å in a flexible network, if its bonds match), and the main spins and their couplings within 15%, in HSE06 or on a mesh if one was run. Spins and tensors are averaged over it, since the supercell and its k-point often have less symmetry than the defect. Where they split like nuclei by more than that, the group found is too low. A shell is the nuclei of one element that lie about as far from the defect's middle and whose principal values match within about 5% of the largest, by symmetry or by chance. Its values are their mean, and its place, neighbours and axis are those of one of them. Only the defect's own atoms, those with the most spin and the most strongly coupled are given, and none that lies nearly as close to the defect's image in the next cell. The values are for one frozen structure, whose spin can be gathered on fewer atoms than ESR finds. A real centre that hops or tunnels between like distortions shows their average, and one on another of the host's sites may differ.", "approximate_point_group": "C1", "shells": [{"nucleus": "¹⁹F", "count": 1, "role": "the defect's own", "place_Å": "0.85 -0.72 0.50", "from_the_nearest_atom_with_the_most_spin_Å": 3.65, "neighbours": "3 Y at 2.34 to 2.47 Å and 1 Ca at 2.43 Å", "spin_on_each_atom": {"HSE06": 0.0, "DD-PBE0": 0.0, "r²SCAN": 0.0, "PBEsol": 0.0}, "isotropic_a_MHz": {"HSE06": -0.86, "DD-PBE0": -0.52, "r²SCAN": -0.79, "PBEsol": -0.69}, "core's_part_of_a_in_HSE06_MHz": 0.12, "axial_b_MHz": {"HSE06": 1.11, "DD-PBE0": 1.14, "r²SCAN": 0.83, "PBEsol": 0.69}, "principal_values_in_HSE06_MHz": [-2.03, -1.91, 1.35], "axis_of_b_in_HSE06": "0.07 -0.68 0.73"}, {"nucleus": "⁴³Ca", "count": 1, "role": "the defect's own", "place_Å": "-0.85 0.72 -0.50", "from_the_nearest_atom_with_the_most_spin_Å": 2.48, "neighbours": "5 O at 2.28 to 2.48 Å and 1 F at 2.43 Å", "spin_on_each_atom": {"HSE06": -0.001, "DD-PBE0": -0.001, "r²SCAN": -0.002, "PBEsol": -0.001}, "spin_in_its_sphere_in_HSE06": {"s": -0.001, "d": -0.001}, "isotropic_a_MHz": {"HSE06": 1.09, "DD-PBE0": 0.99, "r²SCAN": 1.58, "PBEsol": 1.26}, "axial_b_MHz": {"HSE06": -0.52, "DD-PBE0": -0.52, "r²SCAN": -0.4, "PBEsol": -0.34}, "principal_values_in_HSE06_MHz": [1.66, 1.56, 0.04], "axis_of_b_in_HSE06": "-0.66 -0.30 0.69", "quadrupole_coupling_eQVzz/h_MHz": {"HSE06": -4.75, "DD-PBE0": -4.75, "r²SCAN": -4.64, "PBEsol": -4.39}, "η_in_HSE06": 0.35}, {"nucleus": "¹⁷O", "count": 1, "role": "the one with the most spin in HSE06", "place_Å": "0.64 1.72 -2.21", "neighbours": "3 Y at 2.31 to 2.55 Å and 1 Ca at 2.48 Å", "spin_on_each_atom": {"HSE06": 0.796, "DD-PBE0": 0.816, "r²SCAN": 0.638, "PBEsol": 0.481}, "spin_in_its_sphere_in_HSE06": {"s": 0.01, "p": 0.631}, "isotropic_a_MHz": {"HSE06": -36.3, "DD-PBE0": -37.2, "r²SCAN": -70.0, "PBEsol": -15.8}, "core's_part_of_a_in_HSE06_MHz": 98.8, "axial_b_MHz": {"HSE06": -116, "DD-PBE0": -119, "r²SCAN": -94.5, "PBEsol": -68.7}, "principal_values_in_HSE06_MHz": [-268, 80.2, 78.9], "axis_of_b_in_HSE06": "0.61 0.72 0.34", "quadrupole_coupling_eQVzz/h_MHz": {"HSE06": -14.9, "DD-PBE0": -15.3, "r²SCAN": -11.8, "PBEsol": -8.36}, "η_in_HSE06": 0.05}, {"nucleus": "¹⁷O", "count": 1, "place_Å": "0.76 4.49 -1.61", "from_the_nearest_atom_with_the_most_spin_Å": 2.84, "neighbours": "4 Y at 2.24 to 2.34 Å", "spin_on_each_atom": {"HSE06": 0.07, "DD-PBE0": 0.064, "r²SCAN": 0.096, "PBEsol": 0.105}, "spin_in_its_sphere_in_HSE06": {"s": 0.002, "p": 0.064}, "isotropic_a_MHz": {"HSE06": -8.47, "DD-PBE0": -8.39, "r²SCAN": -12.9, "PBEsol": -5.09}, "core's_part_of_a_in_HSE06_MHz": 10.3, "axial_b_MHz": {"HSE06": -12.1, "DD-PBE0": -11.2, "r²SCAN": -15.6, "PBEsol": -15.8}, "principal_values_in_HSE06_MHz": [-32.6, 3.67, 3.52], "axis_of_b_in_HSE06": "0.06 0.93 0.37", "quadrupole_coupling_eQVzz/h_MHz": {"HSE06": -1.05, "DD-PBE0": -0.95, "r²SCAN": -1.39, "PBEsol": -1.43}, "η_in_HSE06": 0.98}, {"nucleus": "¹⁷O", "count": 1, "place_Å": "3.46 2.14 -1.92", "from_the_nearest_atom_with_the_most_spin_Å": 2.86, "neighbours": "4 Y at 2.26 to 2.34 Å", "spin_on_each_atom": {"HSE06": 0.056, "DD-PBE0": 0.052, "r²SCAN": 0.077, "PBEsol": 0.085}, "spin_in_its_sphere_in_HSE06": {"s": 0.001, "p": 0.051}, "isotropic_a_MHz": {"HSE06": -6.84, "DD-PBE0": -6.84, "r²SCAN": -10.3, "PBEsol": -4.12}, "core's_part_of_a_in_HSE06_MHz": 8.23, "axial_b_MHz": {"HSE06": -9.74, "DD-PBE0": -9.15, "r²SCAN": -12.5, "PBEsol": -12.9}, "principal_values_in_HSE06_MHz": [-26.3, 2.93, 2.86], "axis_of_b_in_HSE06": "0.95 0.14 0.28", "quadrupole_coupling_eQVzz/h_MHz": {"HSE06": -1.43, "DD-PBE0": -1.39, "r²SCAN": -1.62, "PBEsol": -1.51}, "η_in_HSE06": 0.26}, {"nucleus": "¹⁷O", "count": 1, "place_Å": "0.68 -0.37 -4.32", "from_the_nearest_atom_with_the_most_spin_Å": 2.97, "neighbours": "4 Y at 2.22 to 2.38 Å", "spin_on_each_atom": {"HSE06": 0.047, "DD-PBE0": 0.043, "r²SCAN": 0.074, "PBEsol": 0.082}, "spin_in_its_sphere_in_HSE06": {"s": 0.001, "p": 0.044}, "isotropic_a_MHz": {"HSE06": -7.74, "DD-PBE0": -7.76, "r²SCAN": -11.6, "PBEsol": -5.45}, "core's_part_of_a_in_HSE06_MHz": 7.07, "axial_b_MHz": {"HSE06": -8.39, "DD-PBE0": -7.83, "r²SCAN": -12.3, "PBEsol": -12.6}, "principal_values_in_HSE06_MHz": [-24.5, 0.75, 0.55], "axis_of_b_in_HSE06": "-0.18 0.61 0.77", "quadrupole_coupling_eQVzz/h_MHz": {"HSE06": 1.08, "DD-PBE0": 1.06, "r²SCAN": 1.35, "PBEsol": 1.26}, "η_in_HSE06": 0.64}, {"nucleus": "⁸⁹Y", "count": 1, "place_Å": "1.98 3.00 -0.45", "from_the_nearest_atom_with_the_most_spin_Å": 2.55, "neighbours": "6 O at 2.16 to 2.55 Å", "spin_on_each_atom": {"HSE06": -0.002, "DD-PBE0": -0.001, "r²SCAN": -0.004, "PBEsol": -0.003}, "spin_in_its_sphere_in_HSE06": {"s": -0.002, "p": 0.004, "d": -0.005, "f": 0.004}, "isotropic_a_MHz": {"HSE06": 9.13, "DD-PBE0": 8.74, "r²SCAN": 8.27, "PBEsol": 6.29}, "axial_b_MHz": {"HSE06": -2.04, "DD-PBE0": -2.11, "r²SCAN": -1.82, "PBEsol": -1.25}, "principal_values_in_HSE06_MHz": [11.2, 11.1, 5.06], "axis_of_b_in_HSE06": "0.57 0.66 0.49"}, {"nucleus": "⁸⁹Y", "count": 1, "place_Å": "2.37 0.60 -3.26", "from_the_nearest_atom_with_the_most_spin_Å": 2.31, "neighbours": "6 O at 2.22 to 2.31 Å", "spin_on_each_atom": {"HSE06": -0.011, "DD-PBE0": -0.011, "r²SCAN": -0.011, "PBEsol": -0.008}, "spin_in_its_sphere_in_HSE06": {"s": -0.002, "p": -0.006, "d": -0.013}, "isotropic_a_MHz": {"HSE06": 7.38, "DD-PBE0": 7.4, "r²SCAN": 7.12, "PBEsol": 5.69}, "axial_b_MHz": {"HSE06": -0.24, "DD-PBE0": -0.24, "r²SCAN": -0.34, "PBEsol": 0.24}, "principal_values_in_HSE06_MHz": [7.68, 7.55, 6.9], "axis_of_b_in_HSE06": "0.18 -0.30 0.94"}], "agreement_between_methods": {"about": "Each is against HSE06. The overlap is 1 − Σ|s − s′|/Σ(|s| + |s′|) over all atoms, and is 1 where their spins are the same. The counts and the mean are over the shells above that have a principal value of 5 MHz or more in HSE06, and the mean is of the changes' sizes, in the principal value whose axis lies nearest to that of HSE06's largest. DD-PBE0 has nearly HSE06's share of exact exchange in this host, so their agreement is little test.", "DD-PBE0": {"overlap_of_the_atoms'_spins": 0.98, "shells_with_the_same_sign_of_a": "6 of 6", "same_strongest_shell": true, "mean_change_in_the_largest_principal_value_percent": 3}, "r²SCAN": {"overlap_of_the_atoms'_spins": 0.85, "shells_with_the_same_sign_of_a": "6 of 6", "same_strongest_shell": true, "mean_change_in_the_largest_principal_value_percent": 22}, "PBEsol": {"overlap_of_the_atoms'_spins": 0.7, "shells_with_the_same_sign_of_a": "6 of 6", "same_strongest_shell": true, "mean_change_in_the_largest_principal_value_percent": 28}}, "host_crystal": {"space_group": "Ia-3", "primitive_cell_Å": ["5.3045 5.3045 5.3045", "5.3045 -5.3045 -5.3045", "-5.3045 5.3045 -5.3045"], "supercell_matrix": [[-1, 1, 0], [0, -1, 1], [1, 2, 1]], "nearest_image_Å": 15}, "run_times": ["a rough start in PBEsol or PBEsol+U, an HSE06 relaxation, and the couplings in HSE06 and then in the three other methods, in VASP (160 atoms): 5,463 s on 32 vCPUs (AMD EPYC)."]}